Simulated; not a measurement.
{"material": "amorphous Ga₃₇Mg₂₉In₂₈Sn₆ oxide", "family": "amorphous oxide semiconductors", "design": {"base": "Ga", "second": "Sn", "second_percent": 6, "third": "In", "third_percent": 28, "fourth": "Mg", "fourth_percent": 29}, "nominal_atomic_percent": {"Ga": 15.51, "In": 11.74, "Mg": 12.16, "O": 58.07, "Sn": 2.52}, "method": "One cell of this glass, which learned potentials quenched from the melt and DFT then relaxed. One cell's values scatter about the glass's. Springs kept the hot anions from pairing. So fast a quench leaves more disorder than a real glass has, and the composition may really crystallise or unmix. VASP then calculated the cells in r²SCAN+rVV10 at one k-point, without spin. A learned potential proposes how the ions follow a strain or a field, and directions in which it slides are pinned. That can leave one cell's modulus a fifth too high. The moduli are Voigt's averages, an upper bound. Neighbours are counted within 1.32 times the cation's usual distance to its three nearest anions, and their means are over the cations. The mean bond length averages each kind of bond's median. The formation energy is from the elements' crystals and molecules, with no correction. The electrons' responses are plain r²SCAN's. The spectrum is of independent electrons on a finer mesh, with the empty bands raised by HSE06's shift. Tauc's line is fitted where α is 30,000 to 200,000 per cm, and no gap is given where it ends well below the cells' lowest transitions. The index is at 633 nm, from ε∞ in a finite field, with that spectrum's dispersion.", "check_against_measurements": {"summary": "Against measurements on dense films and bulk glasses of oxides and oxynitrides, this method's mean error, and its root-mean-square error in a change, were: density 1% low and 5% (45 cases); Young's modulus 18% low and 21% (29 cases); index 1% high and 3% (34 cases); dielectric constant κ 3% low and 37% (76 cases); Tauc gap 13% low and 23% (31 cases, and 1 with no value). Over amorphous materials of all sorts, they were 1% high and 2% for 50 bond lengths, and 1% high and 13% for 53 coordination numbers. No formation energy or thermal conductivity was compared.", "properties": {"density": {"bar": "met", "least_change_taken_as_resolved": "12%"}, "Young's modulus": {"bar": "missed, with an error in a change of 21% (23% among films), against a bar of 11% and 64% for predicting no change", "least_change_taken_as_resolved": "26%"}, "refractive index": {"bar": "missed, with an error in a change of 4.1% among films, against a bar of 3.5% and 19% for predicting no change", "least_change_taken_as_resolved": "7%"}, "dielectric constant κ": {"bar": "missed, with an error in a change of 37% (45% among films), against a bar of 15% and 90% for predicting no change", "least_change_taken_as_resolved": "57%"}, "mean bond length": {"bar": "missed, with an error in a change of 2.7% among films, against a bar of 2% and 22% for predicting no change", "least_change_taken_as_resolved": "4%"}, "mean coordination number": {"bar": "missed, with an error in a change of 13% (15% among films), against a bar of 10% and 69% for predicting no change", "least_change_taken_as_resolved": "17%"}}}, "atoms_in_the_cell": {"Ga": 16, "In": 12, "Mg": 12, "O": 58, "Sn": 2}, "density_g_per_cm3": 5.465, "youngs_modulus_gpa": 108.336, "mean_coordination": 5.071, "mean_bond_length_angstrom": 2.028, "formation_energy_ev_per_atom": -2.154, "bulk_modulus_gpa": 109.967, "shear_modulus_gpa": 40.551, "failures": [], "structure_from_the_learned_potential": {"cubic_cell_side_angstrom": 10.647, "positions_angstrom": {"Ga": [[9.744, 6.344, 0.19], [2.735, 7.518, 6.804], [4.207, 4.996, 1.447], [7.262, 3.282, 1.633], [7.484, 8.993, 8.237], [7.825, 1.239, 8.9], [4.788, 1.502, 8.528], [9.091, 3.429, 5.985], [7.458, 0.04, 1.28], [2.168, 9.237, 4.243], [10.533, 6.796, 4.575], [5.209, 3.498, 4.063], [1.467, 4.183, 0.254], [10.04, 1.502, 0.321], [4.878, 9.163, 10.351], [3.724, 4.274, 9.005]], "In": [[7.803, 8.769, 4.8], [1.763, 1.2, 1.998], [8.465, 4.03, 9.002], [0.808, 2.102, 8.201], [10.544, 9.026, 7.05], [0.711, 5.543, 7.604], [10.317, 9.025, 2.377], [3.136, 1.51, 6.07], [4.796, 10.264, 3.171], [2.543, 10.063, 9.1], [6.266, 4.131, 6.654], [2.162, 4.505, 4.325]], "Mg": [[4.587, 6.786, 4.224], [2.85, 6.959, 9.743], [4.68, 9.527, 6.199], [8.489, 6.526, 7.333], [6.729, 0.97, 5.994], [10.5, 0.815, 4.875], [2.533, 7.288, 1.986], [5.446, 7.12, 7.669], [7.481, 5.709, 4.216], [4.893, 1.895, 0.696], [6.353, 5.902, 10.071], [10.08, 9.379, 10.04]], "O": [[1.137, 2.322, 0.164], [0.543, 10.357, 8.666], [4.341, 0.262, 9.987], [1.045, 7.759, 3.41], [8.217, 5.033, 5.896], [3.394, 5.659, 3.06], [1.823, 4.229, 8.986], [3.469, 10.481, 4.858], [0.243, 10.601, 0.917], [9.083, 2.29, 1.651], [6.542, 1.487, 1.794], [6.215, 10.111, 4.739], [8.238, 9.376, 2.358], [9.522, 2.473, 4.508], [1.07, 1.458, 6.213], [3.759, 0.968, 2.027], [5.913, 9.41, 1.303], [6.402, 2.605, 5.08], [2.816, 1.436, 8.28], [10.176, 6.984, 6.37], [5.396, 3.721, 2.248], [10.643, 7.888, 0.607], [9.46, 9.891, 5.446], [1.592, 7.312, 8.316], [4.365, 5.994, 8.949], [10.468, 4.807, 1.007], [0.138, 5.023, 4.191], [3.594, 8.477, 3.214], [3.769, 8.865, 7.951], [1.661, 8.788, 5.949], [3.526, 3.012, 4.693], [6.935, 5.532, 8.192], [5.593, 5.143, 4.888], [6.402, 7.387, 3.663], [0.932, 10.492, 3.48], [7.571, 0.029, 7.575], [2.48, 5.743, 0.639], [7.136, 7.939, 6.707], [8.086, 4.455, 2.844], [6.265, 1.873, 9.596], [10.371, 3.727, 7.281], [9.502, 2.129, 9.302], [4.616, 3.308, 7.742], [9.169, 8.397, 8.564], [3.907, 3.605, 0.107], [5.347, 6.477, 1.052], [7.277, 4.191, 0.031], [1.258, 3.081, 2.802], [4.411, 7.535, 5.989], [8.944, 7.266, 3.785], [7.835, 2.717, 7.354], [4.986, 0.715, 6.891], [9.683, 5.718, 9.058], [6.144, 8.275, 9.316], [3.161, 8.577, 0.12], [8.436, 0.029, 10.371], [7.979, 6.877, 0.402], [2.159, 5.781, 6.048]], "Sn": [[9.963, 3.716, 2.849], [6.893, 7.652, 1.805]]}}, "structure_relaxed_by_dft": {"cubic_cell_side_angstrom": 10.628, "positions_angstrom": {"Ga": [[9.725, 6.323, 0.177], [2.74, 7.515, 6.816], [4.189, 5.002, 1.44], [7.24, 3.276, 1.634], [7.472, 8.97, 8.231], [7.812, 1.235, 8.869], [4.777, 1.502, 8.53], [9.088, 3.421, 5.958], [7.444, 0.044, 1.28], [2.18, 9.221, 4.234], [10.525, 6.773, 4.569], [5.191, 3.489, 4.044], [1.487, 4.142, 0.285], [10.013, 1.474, 0.298], [4.855, 9.135, 10.334], [3.705, 4.274, 8.983]], "In": [[7.798, 8.75, 4.789], [1.758, 1.185, 1.975], [8.406, 4.021, 9.003], [0.803, 2.107, 8.191], [10.535, 9.012, 7.048], [0.706, 5.532, 7.592], [10.298, 8.991, 2.381], [3.139, 1.5, 6.071], [4.805, 10.261, 3.167], [2.52, 10.068, 9.111], [6.248, 4.122, 6.635], [2.161, 4.495, 4.324]], "Mg": [[4.577, 6.783, 4.222], [2.814, 6.952, 9.741], [4.694, 9.519, 6.199], [8.479, 6.515, 7.327], [6.735, 0.972, 5.976], [10.491, 0.802, 4.86], [2.538, 7.284, 1.986], [5.45, 7.086, 7.643], [7.473, 5.704, 4.208], [4.876, 1.904, 0.71], [6.328, 5.933, 10.046], [10.059, 9.343, 10.03]], "O": [[1.135, 2.278, 0.121], [0.52, 10.358, 8.664], [4.332, 0.27, 9.995], [1.059, 7.736, 3.401], [8.204, 5.03, 5.886], [3.389, 5.652, 3.068], [1.805, 4.233, 8.976], [3.483, 10.465, 4.857], [0.238, 10.554, 0.911], [9.055, 2.284, 1.627], [6.512, 1.477, 1.818], [6.214, 10.096, 4.735], [8.225, 9.365, 2.366], [9.521, 2.457, 4.47], [1.073, 1.43, 6.206], [3.752, 0.977, 2.037], [5.904, 9.395, 1.298], [6.394, 2.597, 5.057], [2.81, 1.448, 8.275], [10.157, 6.971, 6.363], [5.376, 3.715, 2.227], [0.004, 7.859, 0.609], [9.462, 9.862, 5.424], [1.565, 7.318, 8.317], [4.336, 6.004, 8.937], [10.44, 4.78, 0.994], [0.137, 4.993, 4.187], [3.615, 8.459, 3.205], [3.758, 8.881, 7.955], [1.659, 8.768, 5.94], [3.51, 2.998, 4.688], [6.902, 5.535, 8.171], [5.578, 5.139, 4.875], [6.394, 7.369, 3.662], [0.939, 10.474, 3.465], [7.581, 0.018, 7.542], [2.47, 5.741, 0.65], [7.126, 7.917, 6.692], [8.078, 4.456, 2.836], [6.262, 1.877, 9.6], [10.39, 3.712, 7.229], [9.473, 2.139, 9.272], [4.609, 3.306, 7.724], [9.16, 8.361, 8.558], [3.857, 3.585, 0.11], [5.324, 6.488, 1.048], [7.218, 4.207, 0.037], [1.285, 3.106, 2.717], [4.418, 7.536, 5.987], [8.941, 7.252, 3.763], [7.813, 2.713, 7.332], [5.005, 0.718, 6.891], [9.647, 5.69, 9.025], [6.129, 8.236, 9.303], [3.131, 8.563, 0.144], [8.417, 0.015, 10.341], [7.962, 6.875, 0.394], [2.173, 5.766, 6.054]], "Sn": [[9.952, 3.706, 2.821], [6.874, 7.642, 1.802]]}}, "run_times": ["melt and quench on the learned potential PET-MAD-S 1.6, 6 runs (98 to 100 atoms): 1,913 to 3,875 s each on 16 vCPUs (AMD EPYC, Intel Xeon).", "r²SCAN+rVV10 relaxation in VASP, 6 runs (98 to 100 atoms): 2,671 to 5,003 s each on 16 vCPUs (AMD EPYC, Intel Xeon).", "r²SCAN response to a field in VASP, 4 runs (98 to 100 atoms): 1,579 to 2,503 s each on 16 vCPUs (AMD EPYC, Intel Xeon).", "r²SCAN+rVV10 force constants in VASP, 4 runs (98 to 100 atoms): 1,246 to 1,952 s each on 16 vCPUs (AMD EPYC, Intel Xeon).", "r²SCAN+rVV10 elastic constants in VASP, 6 runs (98 to 100 atoms): 1,739 to 2,722 s each on 16 vCPUs (AMD EPYC, Intel Xeon).", "HSE06 levels in VASP, 4 runs (98 to 100 atoms): 179 to 387 s each on 16 vCPUs (AMD EPYC, Intel Xeon).", "r²SCAN optical spectrum in VASP, 4 runs (98 to 100 atoms): 1,092 to 1,839 s each on 16 vCPUs (AMD EPYC, Intel Xeon)."]}